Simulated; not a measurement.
{"formula": "KBi4F13", "space_group": "I-4", "property": "point defect", "of": {"defect": "interstitial Bi"}, "method": {"name": "r²SCAN supercell at one k-point, searched from several starting structures in PBEsol, corrected for its size, and set against HSE06's band edges", "program": "VASP 6.6.1, with our DFT code for the band edges and the permittivity, and pydefect 0.10.1 for the correction"}, "notes": ["Charges from +3 to −3 were calculated, in a supercell of 72 atoms whose images lie 11.1 Å apart. There, at one mean-value k-point, away from Γ, VASP relaxed 23 defect structures with PBEsol, and then, with r²SCAN, the best at each charge that the defect held. A relaxation stops, often at its first step in the second functional, once it is predicted to gain under 4 meV more in the first or 8 meV in the second, and that gain is counted. One that runs out of steps may have up to 50 meV left. The size correction (after Kumagai and Oba) uses a static permittivity of 19 to 31 by axis.", "The band edges are HSE06's, by our DFT code, 6.6 eV apart. Aligned by the mean electrostatic potential, HSE06's valence-band top lies 0.66 eV below r²SCAN's, and its conduction-band bottom 0.25 eV above r²SCAN's, whose gap is 5.69 eV with the supercell's settings. These values leave out spin–orbit coupling, which narrows the ground state's gap by 0.80 eV. Unless it is said below, a deep level stays put while those edges move, so its depth changes by that edge's shift.", "The remaining notes are on the crystal's structure and ground state.", "Without spin–orbit coupling, the gap in r²SCAN of a compound of Pb, Bi or Po can be far wider than the real one, as it is in PbTe and Bi₂Te₃.", "With spin–orbit coupling a gap in r²SCAN is usually too narrow, so it needn't be nearer the real one than the gap without."], "caution": "Some of these results are doubtful; see the notes after them.", "values": {"stable_charges": null, "transition_levels": null, "formation_energy_with_fermi_level_at_valence_band_top_eV": null, "formation_energy_with_fermi_level_in_mid_gap_eV": null}, "structure": {"cell": {"a": 9.131, "c": 6.227}, "sites": [["K", "2a", 0, 0, 0], ["Bi", "8g", 0.0552, 0.2998, 0.5072], ["F", "2c", 0, 0.5, 0.25], ["F", "8g", 0.0636, 0.3579, 0.893], ["F", "8g", 0.0879, 0.8561, 0.6723], ["F", "8g", 0.118, 0.7664, 0.2759]], "relaxed_in": "r²SCAN", "starting_structure": "a guess, made by putting other elements into another crystal's structure, and relaxing or resizing it with learned potentials"}, "ground_state": {"method": "r²SCAN", "program": "our DFT code", "energy_above_hull_meV_per_atom": 0, "magnetic_order": "none"}, "notes_on_the_results": {"notes": ["The defect's levels aren't settled, since at a charge of −2 and −3 the whole cell rearranged. Started from the same rearrangement, the perfect supercell gains nothing that matters in PBEsol, so the rearrangement is the defect's own, and reaches too far for this cell.", "The study goes on without counting those runs of the defect, so none of the numbers below is settled. As the Fermi level rises through the gap, the defect's charge goes from +3 to +1, then −1, then −3. (+3/+1) lies 4.12 eV above the valence-band top and 2.48 eV below the conduction-band bottom. It takes more than one electron at once (negative U), and there the charge +2 lies 0.22 eV higher. (+1/−1) lies 4.68 eV above the valence-band top and 1.93 eV below the conduction-band bottom. It takes more than one electron at once (negative U), and there the charge 0 lies 0.20 eV higher. (−1/−3) lies 5.24 eV above the valence-band top and 1.37 eV below the conduction-band bottom. It takes more than one electron at once (negative U), and there the charge −2 lies 0.41 eV higher.", "At a charge of +3, it has 6 F at 2.17 to 2.39 Å, and one K atom has moved 1.4 Å away from it. At a charge of +1, it has 5 F at 2.23 to 2.69 Å, and one Bi atom has moved 1.5 Å away from it. At a charge of −1, it has 2 F at 2.24 to 2.34 Å, and 2 F atoms have moved 1.3 to 1.4 Å off their sites. At a charge of −3, it has 7 F at 2.86 to 3.27 Å, 3 Bi at 2.87 to 2.95 Å and 1 K at 3.03 Å, and one F atom has moved 2.3 Å away from it.", "Formation energy, not settled: 0.93 eV with the Fermi level in mid-gap (−8.98 eV at the valence-band top and −0.71 eV at the conduction-band bottom), under the conditions of growth that favour the defect most, with a chemical potential, counted from the element at 0 K, of 0.00 eV for Bi, in equilibrium with elemental Bi. Under the conditions that favour it least, it costs 7.20 eV more. Where the energy is below zero, the defect would form until it had moved the Fermi level.", "At a charge of +1 the defect can capture a hole from the valence-band top, which frees 3.90 eV. Its luminescence isn't settled, since its levels aren't, so these numbers are only for information. The atoms then rearrange, by 69.8 amu^½ Å in mass-weighted distance, and give 1.72 eV to phonons, so the emission peaks at 2.18 eV. Of that relaxation, 0.54 eV is the correction for the cell's size, mostly for the ions' polarisation beyond it. The motion and its forces are only those within the cell. An atom moves by 1.5 Å or more, so that distance is too long if a like site lies nearer. By the forces that set off that motion, the phonons' mean energy is 29 meV, and so the Huang–Rhys factor is 59. That makes the band 0.53 eV wide at half its height in the cold, and 0.74 eV at 300 K. The two states' parabolas cross 0.69 eV up, which is the classical barrier to capture without light. Any error in HSE06's gap passes into these energies. This capture is at the level (+2/+1), 3.90 eV above the valence-band top and 2.70 eV below the conduction-band bottom. That isn't among the levels above, since the state at a charge of +2 misses being stable by 0.22 eV where it comes nearest. In that state, with one unpaired electron and 64% of the atoms' spin on one Bi, it has 5 F at 2.27 to 2.66 Å, and one K atom has moved 1.4 Å away from it.", "At a charge of +1, −1, −2 and −3 at least one starting structure didn't settle, or rearranged the whole cell, and is left out. The search stops at a charge of +3, though the defect has more electrons to lose. So a level may be missing, and the formation energy too high where the Fermi level is low.", "These further numbers aren't settled. States at a charge of −2 and −3 aren't counted, since the whole cell rearranged. If they are counted, then by r²SCAN's own states, at +3, +2, +1, 0, −1, −2 and −3, (−1/−3) lies 1.81 eV below the conduction-band bottom, and the uncounted state at a charge of −2 misses being stable by 0.26 eV.", "Each charge's spin was chosen at a k-point that splits degenerate levels, and in PBEsol unless another came close there, so a higher one may be the true one. Only its likeliest places were calculated, so a lower one may have been missed. At a charge of −3 it has pushed one F so far that it may have taken that atom's site, and left that atom as the interstitial. The two may then cost less apart. Only the nearest neighbours are listed, so longer bonds may be left out."], "on_the_method": {"known_error": "This sort of defect wasn't checked systematically, but donors' levels deeper than 0.1 eV were 0.4 eV from measured ones on average, and anion vacancies' 0.6 eV; formation energies were 0.5 eV off for Schottky and Frenkel pairs, nearly all in halides, and a like calculation of neutral oxygen vacancies was 0.8 eV off."}}, "run_times": {"this_property": ["Our DFT code, HSE06 single point with band energies (18 atoms, 3×3×3 k-mesh, bands at 3 k-points): 64 s on 16 vCPUs (Intel Xeon).", "Our DFT code, r²SCAN single point with band energies (18 atoms, 5×5×5 k-mesh, bands at 4 k-points): 26 s on 4 vCPUs (Intel Xeon).", "Our DFT code, r²SCAN DFPT Γ-point phonons, permittivity and Born charges with their ground state (18 atoms, 32 k-points, further k-points of its own for the field's response): 33 s on 16 vCPUs (AMD EPYC).", "pydefect, finite-size charge corrections, 31 runs: 2 to 4 s each on 4 vCPUs, summing to 79 s.", "Its runs, timed or not, include those on the perfect crystal, and any on an element, but not those behind its hull of competing phases."]}}